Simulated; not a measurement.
{"formula": "CaPdPt2B", "space_group": "P4/mmm", "property": "orbital make-up of the electronic states", "method": {"name": "r²SCAN, with Löwdin's projections of the states", "program": "our DFT code", "known_error": "In our tests on 61 crystals, our DFT code and VASP agreed within 0.05 eV on a centre and 1 point on a share nine times in ten, but another choice of orbitals often changes a share by 10 to 60% of itself, and typically moves a centre by 0.1 eV, or by 0.3 for an early metal's d and 0.7 for a metal's p."}, "notes": ["Our DFT code projects the states on free atoms' orbitals, made orthogonal by Löwdin's method, and our own script averages over energy, so counts and shares are approximate.", "A shell's centre is the mean energy of the middle 80% of its filled states, over all its element's atoms, and its marks are the means around their 10% and 90% points. Its count includes its share of the bonds, so a formally empty shell has one too.", "Energies are from the Fermi level, and states are counted down to −12 eV, or −17 for B 2p. A shell may have gaps between its marks, so its centre is a mean and needn't be a level. Weight in a distant band can pull a mark far out, and the centre too.", "Densities of states are of both spins, and are converged to about 5%, except beside narrow peaks and in dips. Those at the Fermi level are averaged over about 0.1 eV, so beside a steep edge they take in its tail.", "The rest of the states lies in shells that aren't named, such as most elements' outer s, or in no orbital, as between the atoms. Most metals' empty p shells aren't projected on, so their neighbours' counts and shares take in part of that weight.", "The empty d shell of Ca is projected on for the shares, and not for the counts.", "The d shell of Ca is wide enough to take in part of the neighbours' states, so its weight at the Fermi level can be too high.", "These states are calculated without spin–orbit coupling, which would split Pt 5d."], "values": {"filled_shells": {"Pd 4d": {"electrons_per_atom": 9.4, "centre_eV": -3.23, "lower_mark_eV": -5.2, "upper_mark_eV": -1.7}, "Pt 5d": {"electrons_per_atom": 9.0, "centre_eV": -3.94, "lower_mark_eV": -6.3, "upper_mark_eV": -2.1}, "B 2p": {"electrons_per_atom": 2.7, "centre_eV": -5.19, "lower_mark_eV": -7.6, "upper_mark_eV": -1.3}}, "states_at_the_fermi_level_per_eV_per_atom": 0.45, "mean_states_per_eV_per_atom_in_ranges_from_the_fermi_level": {"−1.5 to 0 eV": 0.23, "−0.3 to 0 eV": 0.32, "0 to 0.3 eV": 0.56, "0 to 1.5 eV": 0.41}, "shares_at_the_fermi_level_percent": {"Pt 5d": 41, "B 2p": 20, "Pd 4d": 10, "Ca 3d": 4, "the rest": 25}, "states_at_the_fermi_level_per_eV_per_atom_of_its_element": {"Ca 3d": 0.096, "Pd 4d": 0.21, "Pt 5d": 0.46, "B 2p": 0.44}}, "structure": {"cell": {"a": 4.196, "c": 4.455}, "sites": [["Ca", "1a", 0, 0, 0], ["Pd", "1c", 0.5, 0.5, 0], ["Pt", "2e", 0, 0.5, 0.5], ["B", "1d", 0.5, 0.5, 0.5]], "relaxed_in": "r²SCAN", "starting_structure": "a calculated one from the Alexandria database"}, "ground_state": {"method": "r²SCAN", "program": "our DFT code", "energy_above_hull_meV_per_atom": 88, "magnetic_order": "none"}, "notes_on_the_results": {"notes": ["Within 1.5 eV of the Fermi level the density of states, per eV and atom and averaged over about 0.1 eV, is highest (0.84) at the lower end of that range. Within 1.5 eV of the Fermi level it is lowest (0.063) at −0.80 eV."]}, "run_times": {"this_property": ["Our DFT code, r²SCAN single point with density of states, 2 runs (5 atoms, 648 k-points, 3,840-point k-mesh for the density of states): 23 to 24 s each on 4 vCPUs (Intel Xeon).", "Of these, the runs added for the analysis of the shells (methods run: r²SCAN) used 96 vCPU-seconds.", "Of these, the runs added for the analysis of the Fermi level (methods run: r²SCAN) used 92 vCPU-seconds.", "A calculation may also rest on runs that weren't added for it."]}}